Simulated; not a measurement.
{"formula": "NaInSe2", "space_group": "R-3m", "property": "relaxed structure and ground state", "method": {"name": "BEEF-vdW", "program": "VASP 6.6.1", "in_general": "The crystal is relaxed with density functional theory in VASP, a plane-wave PAW code, using BEEF-vdW, a nonlocal van der Waals functional that was trained on molecules, solids and surfaces, with spin. DFT starts from a learned potential's guess (PET-MAD or PET-OMat) where that lies near the starting structure, and from the starting structure too where the guess goes far. A few collinear magnetic orders are tried wherever a moment survives, and the relaxation keeps the starting symmetry unless such an order lowers it. All this is at 0 K, for perfectly ordered crystals, without zero-point energy, spin–orbit coupling or a Hubbard U. VASP gives the energies, forces and stresses, and our own optimiser moves the atoms and the cell, with the stress corrected for the finite cutoff."}, "structure": {"cell": {"a": 4.062, "c": 21.125}, "sites": [["Na", "3a", 0, 0, 0], ["In", "3b", 0, 0, 0.5], ["Se", "6c", 0, 0, 0.2411]], "relaxed_in": "BEEF-vdW", "starting_structure": "a measured one from the Crystallography Open Database", "before_relaxation": {"space_group": "R-3m", "cell": {"a": 3.972, "c": 20.89}, "sites": [["Na", "3a", 0, 0, 0], ["In", "3b", 0, 0, 0.5], ["Se", "6c", 0, 0, 0.24]]}}, "values": {"volume_Å3_per_atom": 25.16, "density_g_per_cm3": 4.88, "formation_energy_eV_per_atom": -0.812, "band_gap_eV": 0.96, "least_direct_gap_eV": 1.11, "magnetic_order": "none"}, "measured": ["Measured at an unlisted temperature: a = 3.972 Å and c = 20.890 Å (Hoppe et al., Zeitschrift für anorganische und allgemeine Chemie 309, 49, 1961; COD 1537426). The relaxed volume is 5.8% larger. In the measured cell, the relaxed fractional coordinates put every atom within 0.03 Å of its measured place."], "notes_on_the_results": {"notes": ["Relaxed NaInSe₂: space group R-3m, 4 atoms in the primitive cell, 25.16 Å³ per atom, 4.88 g/cm³", "Neighbours: Na has 6 Se at 3.05 Å [NaSe₆ octahedron, angles 84 to 96°]. In has 6 Se at 2.82 Å [InSe₆ octahedron]. Se has 3 In at 2.82 Å and 3 Na at 3.05 Å.", "Formation energy: −0.812 eV per atom, from bcc Na (space group Im-3m), tetragonal In (space group I4/mmm) and trigonal Se (space group P3_121).", "Magnetism: no moments survive from a start with parallel spins.", "Band gap (BEEF-vdW): 0.96 eV, indirect, from a point near k = (0, 0.14, 1) to Γ. The least direct gap is 1.11 eV, at Γ. Here k is in the reciprocal axes of the conventional cell."]}, "run_times": {"this_calculation": ["VASP, BEEF-vdW single point, 2 runs (4 atoms): 18 s (49 k-points, spin-polarised, light settings) and 22 s (242 k-points) on 16 vCPUs (AMD EPYC).", "The learned potential PET-OMat, finite-difference Hessian to precondition DFT's relaxation (4 atoms): 7 s on 4 vCPUs (AMD EPYC).", "VASP, BEEF-vdW relaxation (4 atoms, 49 k-points, 3 steps): 43 s on 16 vCPUs (AMD EPYC).", "VASP, BEEF-vdW single point with band energies (4 atoms, 242 k-points, bands at 166 k-points): 49 s on 16 vCPUs (AMD EPYC).", "Together these used 36 vCPU-minutes."]}}